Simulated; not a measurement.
{"formula": "BaAg2S2", "space_group": "I4_1/amd", "property": "spin–orbit splittings at the band edges", "method": {"name": "r²SCAN with spin–orbit coupling", "program": "dft", "known_error": "In our tests on 11 semiconductors with no atom heavier than tellurium, r²SCAN's split-off energies were typically 5% under the measured ones (in Carrier and Wei, arXiv:cond-mat/0403409), while its gaps are usually too narrow, and its spin splittings have had only one test against measurement (Sakano et al., arXiv:1205.3005)."}, "notes": ["The bands, and so the gap, were made self-consistent with spin–orbit coupling, with no atom moved.", "The crystal has an inversion, which with time reversal keeps every level twofold, so no band's spins are split.", "Coordinates of k are in the reciprocal axes of the conventional cell.", "The remaining notes are on the crystal's structure and ground state.", "r²SCAN+rVV10 puts Cu's and Ag's filled d levels too high, so such a compound's gap is typically 0.6 to 1.1 eV too narrow, and can close."], "caution": "The crystal's structure or ground state is in some doubt; see the notes after the results.", "values": {"r²SCAN_gap_without_the_coupling_eV": 2.42, "r²SCAN_gap_with_the_coupling_eV": 2.39, "valence_top_at": "Γ", "conduction_bottom_at": "zone-boundary point k = (0, 0, 1)", "valence_spin_splitting_meV": 0, "valence_spin_splitting_coefficient_α_eV_Å": 0, "conduction_spin_splitting_meV": 0, "conduction_spin_splitting_coefficient_α_eV_Å": 0}, "structure": {"origin_choice": 2, "cell": {"a": 6.336, "c": 13.011}, "sites": [["Ag", "8c", 0, 0, 0], ["Ba", "4b", 0, 0.25, 0.375], ["S", "8e", 0, 0.25, 0.1359]], "relaxed_in": "r²SCAN+rVV10", "starting_structure": "a guess, made by putting other elements into another crystal's structure, and relaxing or resizing it with learned potentials"}, "ground_state": {"method": "r²SCAN+rVV10", "program": "dft", "energy_above_hull_meV_per_atom": 15, "magnetic_order": "none"}, "notes_on_the_results": {"notes": ["Without the coupling, neither edge is a threefold level that lies clear of the other bands, so no split-off energy is given.", "The remaining notes are on the crystal's structure and ground state.", "The crystal lies 15 meV per atom above another structure of this formula, one from our own calculations in space group R-3."]}, "run_times": {"this_property": ["r²SCAN single point, 2 runs (10 atoms): 7 s (32 k-points) and 10 s (147 k-points) on 4 vCPUs (AMD EPYC).", "r²SCAN single point with band energies, 2 runs (10 atoms, 32 k-points): 7 s (bands at 6 k-points) and 11 s (bands at 40 k-points) on 4 vCPUs (AMD EPYC).", "r²SCAN+SOC single point with band energies (10 atoms, 32 k-points, with a search for the band edges over many further k-points): 13 s on 16 vCPUs (AMD EPYC).", "Together these used 5.8 vCPU-minutes."]}}